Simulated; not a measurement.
{"formula": "C12H10Cd2N16", "space_group": "P-1", "property": "relaxed structure and formation energy", "method": {"name": "r²SCAN+rVV10", "program": "dft", "known_error": "On molecular and organic crystals with hydrogen in our tests, none with a Hubbard U, it put 14 formation energies 0.1 eV per atom below their measured enthalpies, and made volumes 5% too small, on average. Its competing phases and elements may have used one too. Put on one zero, their energies agreed within 0.13 meV per atom in nine of ten, but about one magnetic run in fifty ended in another state."}, "notes": ["The hull is built from a list of measured and predicted phases of these elements, in the same method. Most of those were relaxed by a learned potential and then loosely by DFT, which in a few left the potential's cell as it was.", "The formation energy leaves out zero-point energy, which matters with so much hydrogen.", "An organic compound can lie far above the hull and still keep, since its bonds change only over high barriers.", "The groups are judged by their atoms' distances, and leave out bonds to metals.", "A label such as C1 counts that element's sites, in the structure's order.", "The formation energy is relative to hcp Cd, graphite, N₂ molecules and H₂ molecules.", "Our list of phases has no other structure of this formula, so none was compared.", "r²SCAN makes azides too stable beside N₂. In our tests without dispersion, 11 metal azides all came out below their measured formation enthalpies (Gray and Waddington, 1956, Proc. R. Soc. Lond. A 235, 106), by 0.5 to 1.1 eV for each N₃ group. So an azide can seem stable though the real one would release energy by giving off N₂.", "The gap in r²SCAN+rVV10 is typically 20 to 30% too narrow, by our tests."], "values": {"formation_energy_eV_per_atom": 0.179, "energy_above_hull_meV_per_atom": 335, "cohesive_energy_eV_per_atom": 4.7, "band_gap_eV": 1.75, "gap_is_direct": false, "least_direct_gap_eV": 1.77, "density_g_per_cm3": 2.25, "volume_Å3_per_atom": 11.12, "magnetic_order": "none", "covalent_groups_of_non_metals_per_formula_unit": {"C12H10N4": 1, "N3": 4}, "dimensions_of_bonding": 2, "is_polar": false, "nearest_neighbours_Å": {"C–H": 1.08, "N–N": 1.15, "C–N": 1.29, "Cd–N": 2.31}, "neighbours": {"Cd": "6 N at 2.31 to 2.45 Å", "C1 and C5": "1 H at 1.08 to 1.09 Å, 1 N at 1.29 to 1.33 Å and 1 C at 1.39 to 1.45 Å (N–C–C 121 to 122°)", "C2": "1 N at 1.35 Å and 2 C at 1.39 and 1.45 Å", "C3, C4 and C6": "1 H at 1.08 Å and 2 C at 1.39 Å (C–C–C 119°)", "N1": "1 C at 1.29 Å, 1 N at 1.37 Å (C–N–N 114°) and 1 Cd at 2.45 Å", "N2 and N8": "1 N at 1.20 Å and 2 Cd at 2.31 to 2.36 Å", "N3 and N7": "2 N at 1.15 to 1.20 Å (178 to 179° apart)", "N4 and N6": "1 N at 1.15 Å", "N5": "2 C at 1.33 and 1.35 Å (119° apart) and 1 Cd at 2.34 Å", "H1, H2, H3, H4 and H5": "1 C at 1.08 to 1.09 Å"}, "shortest_distances_of_other_pairs_Å": {"Cd–Cd": 3.66}, "lowest_mixture_of_other_formulas": [{"formula": "C3H6N6", "space_group": "P2_1/c", "share_of_atoms": 0.625, "formation_energy_eV_per_atom": -0.23}, {"formula": "CdCN2", "space_group": "R-3m", "share_of_atoms": 0.2, "formation_energy_eV_per_atom": -0.051, "structure_is_from": "the Materials Project"}, {"formula": "C", "share_of_atoms": 0.125}, {"formula": "N2", "space_group": "P4_2/mnm", "share_of_atoms": 0.05, "formation_energy_eV_per_atom": -0.047, "structure_is_from": "the Materials Project"}], "energy_above_that_mixture_meV_per_atom": 335}, "measured": ["Measured at an unlisted temperature: a = 6.622 Å, b = 7.732 Å, c = 9.890 Å, α = 80.51°, β = 88.46° and γ = 70.56° (Yue et al., CrystEngComm, 2004; COD 7216189). The relaxed volume is 5.5% smaller. In the measured cell, the relaxed fractional coordinates put every atom but H within 0.18 Å of its measured place, and every H within 0.35 Å. A measured place of H is often rough, above all where it was found with X-rays, which hardly see H and put it too near the atom that it is bonded to.", "Measured: volume 11.77 Å³/atom (293 K, diffraction)."], "structure": {"cell": {"a": 6.53, "b": 7.646, "c": 9.653, "alpha": 81.24, "beta": 88.71, "gamma": 69.08}, "sites": [["Cd", "2i", 0.2088, 0.1064, 0.4472], ["C", "2i", 0.0922, 0.5451, 0.3385], ["C", "2i", 0.1777, 0.4583, 0.2157], ["C", "2i", 0.2027, 0.5697, 0.0932], ["C", "2i", 0.2709, 0.4854, 0.9744], ["C", "2i", 0.287, 0.1909, 0.1097], ["C", "2i", 0.3108, 0.2936, 0.9822], ["N", "2i", 0.0426, 0.449, 0.4467], ["N", "2i", 0.0565, 0.9908, 0.6419], ["N", "2i", 0.1277, 0.9646, 0.7599], ["N", "2i", 0.1936, 0.9437, 0.8732], ["N", "2i", 0.2233, 0.2707, 0.2239], ["N", "2i", 0.4576, 0.4335, 0.6572], ["N", "2i", 0.4699, 0.2936, 0.6207], ["N", "2i", 0.4785, 0.1479, 0.5842], ["H", "2i", 0.0657, 0.6945, 0.3362], ["H", "2i", 0.1658, 0.7202, 0.0902], ["H", "2i", 0.2914, 0.5677, 0.877], ["H", "2i", 0.3193, 0.0401, 0.1198], ["H", "2i", 0.359, 0.2225, 0.8916]], "relaxed_in": "r²SCAN+rVV10", "before_relaxation": {"source": "a measured one from the Crystallography Open Database", "space_group": "P-1", "cell": {"a": 6.622, "b": 7.732, "c": 9.89, "alpha": 80.51, "beta": 88.46, "gamma": 70.56}, "sites": [["Cd", "2i", 0.2132, 0.1024, 0.4526], ["C", "2i", 0.0855, 0.5409, 0.341], ["C", "2i", 0.175, 0.4548, 0.2206], ["C", "2i", 0.1977, 0.5618, 0.0992], ["C", "2i", 0.2715, 0.4761, 0.9865], ["C", "2i", 0.2965, 0.1889, 0.1254], ["C", "2i", 0.3189, 0.2885, 0.9998], ["N", "2i", 0.0444, 0.4472, 0.4489], ["N", "2i", 0.0474, 0.9967, 0.6386], ["N", "2i", 0.1155, 0.9666, 0.7539], ["N", "2i", 0.177, 0.942, 0.8657], ["N", "2i", 0.2272, 0.2685, 0.2354], ["N", "2i", 0.4631, 0.4123, 0.6656], ["N", "2i", 0.475, 0.2805, 0.6228], ["N", "2i", 0.484, 0.1432, 0.5788], ["H", "2i", 0.0584, 0.6676, 0.3375], ["H", "2i", 0.1641, 0.6897, 0.0929], ["H", "2i", 0.2883, 0.5453, 0.9033], ["H", "2i", 0.3312, 0.0607, 0.1335], ["H", "2i", 0.3658, 0.2282, 0.9251]]}}, "notes_on_the_results": {"notes": ["DFT reaches this structure both by itself and after a learned potential has taken the relaxation's first steps. No distortion of lower symmetry was looked for, except any that an order of spins or orbitals brings, so the crystal may be unstable against one.", "Its volume ends 6% smaller than in the measured structure from which it began. The calculation leaves out thermal and zero-point expansion.", "Through its 6 N, Cd shares edges with 2 Cd. That count leaves out C.", "The strongest bonds, judged by their lengths, form layers, and the shortest contact between those is H–H at 2.35 Å. Between atoms other than H it is C–C at 3.13 Å.", "No moments survive from a start with parallel spins.", "The band gap is indirect, from the zone-boundary point k = (0, 0.5, 0.5) to the zone-boundary point k = (0.5, 0.5, 0). The least direct gap lies at the zone-boundary point k = (0, 0.5, 0.5). Here k is in the reciprocal axes of the conventional cell."]}, "run_times": {"relaxation_and_ground_state": ["The learned potential PET-MAD, first guess at the structure, which DFT may not use (40 atoms): 33 s on 4 vCPUs (AMD EPYC).", "r²SCAN+rVV10 single point, 2 runs (40 atoms, 24 k-points, spin-polarised): 13 to 14 s each on 16 vCPUs (AMD EPYC).", "r²SCAN+rVV10 relaxation, 4 runs (40 atoms): from 15 s (18 k-points, 7 steps) to 31 s (24 k-points, 14 steps) on 16 vCPUs (AMD EPYC), summing to 90 s.", "r²SCAN+rVV10 single point with band energies, 2 runs (40 atoms, 24 k-points): 15 s (bands at 53 k-points) and 25 s (bands at 117 k-points) on 16 vCPUs (AMD EPYC).", "Together these used 44 vCPU-minutes."]}}